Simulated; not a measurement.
{"formula": "TaFeZn", "space_group": "R-3m", "property": "altermagnetism and spin splitting", "method": {"name": "r²SCAN", "program": "dft", "known_error": "Its classing of a given order agreed with a second analysis for all 137 antiferromagnets in our tests, so it is as sure as the calculated order and structure."}, "notes": ["In the calculated order, spins are parallel out to 4.22 Å, and opposed in all of the Fe–Fe pairs at 4.26 Å and in 1/4 at 4.87 Å. The real crystal's pattern can be another.", "The values leave out spin–orbit coupling.", "The remaining notes are on the crystal's structure and ground state.", "r²SCAN puts the magnetic metals Cr, Fe and Co too low in energy beside many of their compounds, so one that has been made can seem unstable, most of all where that element is among its competing phases.", "r²SCAN can give a metal moments that are too large, or that the real one lacks, and can choose the wrong order."], "values": {"is_altermagnet": false, "largest_spin_moment_within_a_sphere_μB": 2.28, "best_other_order_less_best_altermagnet_meV_per_magnetic_atom": -252}, "structure": {"cell": {"a": 4.873, "c": 36.471}, "sites": [["Ta", "6c", 0, 0, 0.2382], ["Ta", "6c", 0, 0, 0.32], ["Ta", "6c", 0, 0, 0.4552], ["Fe", "18h", 0.1624, 0.8376, 0.6117], ["Zn", "3a", 0, 0, 0], ["Zn", "6c", 0, 0, 0.11], ["Zn", "9d", 0.5, 0, 0.5]], "relaxed_in": "r²SCAN", "starting_structure": "a calculated one from the Alexandria database"}, "ground_state": {"method": "r²SCAN", "program": "dft", "energy_above_hull_meV_per_atom": 17, "magnetic_order": "antiferromagnetic"}, "notes_on_the_results": {"notes": ["It isn't an altermagnet, since a translation takes one spin's atoms to the other's, which makes the two spins' bands the same at every k-point. Of the orders that were searched, the best altermagnet lies 252 meV per Fe higher. That compares the best order of each sort on the structure and k-points of the search's rougher runs, and so leaves out what each gains by relaxing."]}}